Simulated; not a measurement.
{"formula": "GeSb4Te7", "space_group": "P-3m1", "property": "Raman spectrum", "method": {"name": "harmonic modes at Γ, from force constants by displacements in r²SCAN+rVV10, and Born charges and Raman tensors by perturbation theory in r²SCAN, with Placzek's formula for a powder's areas at 532 nm and 300 K, off resonance", "program": "The DFT code, with our own scripts for the modes, their symmetries and their areas", "known_error": "In our tests on 40 insulators, half of 110 measured Raman lines were met within 1.4%, and nine in ten within 7%."}, "notes": ["Strongest means of largest area. Widths aren't calculated, and a narrow line may stand taller.", "Only a few kinds of bond are examined in naming a mode's motion, so it may also stretch others.", "The values leave out spin–orbit coupling.", "The remaining notes are on the crystal's structure and ground state.", "Without spin–orbit coupling, a narrow gap in r²SCAN+rVV10 of a compound of Sb, Te, Hg or Tl can be too wide as well as too narrow.", "With spin–orbit coupling a gap in r²SCAN+rVV10 is usually too narrow, so it needn't be nearer the real one than the gap without."], "caution": "Some of these results are doubtful; see the notes after them.", "values": {"lines_allowed_by_symmetry": 10, "strongest_line_cm-1": null, "strongest_line_percent_of_area": null, "strongest_line_efficiency_1e-9_per_cm_per_sr": null, "total_efficiency_1e-9_per_cm_per_sr": null, "lines": [{"frequency_cm-1": 34, "symmetry": "Eg", "area_percent_of_strongest": null, "kinetic_energy_and_motion": "Sb 57%, Te 43%"}, {"frequency_cm-1": 47, "symmetry": "Eg", "area_percent_of_strongest": null, "kinetic_energy_and_motion": "Sb 57%, Te 43%"}, {"frequency_cm-1": 49, "symmetry": "A1g", "area_percent_of_strongest": null, "kinetic_energy_and_motion": "Te 61%, Sb 39%"}, {"frequency_cm-1": 67, "symmetry": "A1g", "area_percent_of_strongest": null, "kinetic_energy_and_motion": "Te 64%, Sb 36%"}, {"frequency_cm-1": 102, "symmetry": "Eg", "area_percent_of_strongest": null, "kinetic_energy_and_motion": "Te 65%, Sb 35%; stretches Sb–Te"}, {"frequency_cm-1": 107, "symmetry": "Eg", "area_percent_of_strongest": null, "kinetic_energy_and_motion": "Te 91%"}, {"frequency_cm-1": 114, "symmetry": "Eg", "area_percent_of_strongest": null, "kinetic_energy_and_motion": "Te 58%, Sb 42%; stretches Sb–Te"}, {"frequency_cm-1": 118, "symmetry": "A1g", "area_percent_of_strongest": null, "kinetic_energy_and_motion": "Te 100%"}, {"frequency_cm-1": 172, "symmetry": "A1g", "area_percent_of_strongest": null, "kinetic_energy_and_motion": "Sb 61%, Te 39%; stretches Sb–Te"}, {"frequency_cm-1": 174, "symmetry": "A1g", "area_percent_of_strongest": null, "kinetic_energy_and_motion": "Sb 64%, Te 36%; stretches Sb–Te"}], "optical_modes_by_where_symmetry_allows_them": {"Raman": "5A1g + 5Eg", "infrared": "6A2u + 6Eu"}, "mean_electronic_permittivity": 41.82}, "structure": {"cell": {"a": 4.27, "c": 24.055}, "sites": [["Ge", "1a", 0, 0, 0], ["Sb", "2d", "1/3", "2/3", 0.1528], ["Sb", "2d", "1/3", "2/3", 0.4176], ["Te", "1b", 0, 0, 0.5], ["Te", "2c", 0, 0, 0.2234], ["Te", "2d", "1/3", "2/3", 0.6533], ["Te", "2d", "1/3", "2/3", 0.9304]], "relaxed_in": "r²SCAN+rVV10", "starting_structure": "a calculated one from the Materials Project"}, "ground_state": {"method": "r²SCAN+rVV10", "program": "dft", "energy_above_hull_meV_per_atom": 2, "magnetic_order": "none"}, "notes_on_the_results": {"notes": ["In r²SCAN+rVV10 the least direct gap is only 0.34 eV, under our limit of 0.7 eV, below which a response of third order depends strongly on the gap, and may not be converged. So the lines' areas are unsettled, and nothing that rests on them counts as a value.", "Its lines under 50 cm⁻¹ aren't counted among the strongest, in the shares or in the efficiencies. They lie close to the laser's own line, and their areas go nearly as the inverse square of an unsure frequency. As calculated, and in percent of the strongest line above 50 cm⁻¹, those areas are 4 at 34, 2 at 47 and 10 at 49 cm⁻¹.", "By the unsettled areas, the line of largest area above 50 cm⁻¹, at 114 cm⁻¹ and of symmetry Eg, has an efficiency of 3767794 × 10⁻⁹ per cm and steradian, and 51% of the area of all the lines above 50 cm⁻¹. Together, they have 7365402 × 10⁻⁹ per cm and steradian.", "With a least direct gap of only 0.34 eV in r²SCAN+rVV10, the Raman strengths are rough, and in our test a gap of 1.2 eV gave ZnO the wrong strongest line. They grow fast as a gap narrows, so any error in the gap shows in them, and a laser of 2.33 eV that is near the real gap, or above it, gives other strengths, by resonance.", "The lowest frequency is too near zero to tell whether the crystal would distort, since for such a vibration a real one under 20 cm⁻¹ can't be told from an imaginary one.", "The polar mode at 10 cm⁻¹ is so soft that a small error in the forces would move it far.", "In its harmonic spectrum, by frozen waves, a mode at Γ or on the zone's boundary is too soft, beside the calculation's noise, to be sure of its frequency or that it's real."]}, "run_times": {"this_property": ["r²SCAN+rVV10 finite-difference Γ-point phonons with their ground state, 2 runs (12 atoms): 2.1 min (144 k-points) and 5.0 min (450 k-points) on 16 vCPUs (AMD EPYC).", "r²SCAN DFPT permittivity and Born charges with their ground state (12 atoms, 144 k-points, 441-point k-mesh for the density and further k-points of its own for the field's response): 2.5 min on 16 vCPUs (AMD EPYC).", "r²SCAN DFPT Raman tensors and χ⁽²⁾ with their ground state (12 atoms, 36 k-points, 768-point k-mesh for the density and further k-points of its own for the field's response): 2.7 h on 16 vCPUs (AMD EPYC).", "Together these used 45 vCPU-hours."]}}